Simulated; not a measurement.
{"material": "WSTe on MoTeS", "family": "stacked monolayers of transition-metal dichalcogenides", "design": {"first": "MoTeS", "second": "WSTe"}, "what": "The band offsets of one monolayer on another. The barrier for an electron is the second sheet's conduction edge less the first's, and for a hole the first's valence edge less the second's. Where a sheet's two faces are of different elements, the one named last faces the other sheet. A polar sheet's free structure may be given either way up. No sheet's stability was tested. Structures are Cartesian, in Å.", "method": "Each free sheet is relaxed in r²SCAN+rVV10 within its structure type, after a rough relaxation in PBEsol. Its band edges against the vacuum are HSE06's, with r²SCAN's shift by spin–orbit coupling. A slightly strained common cell, relaxed in r²SCAN+rVV10, adds the dipole that joining makes. It stands for a twisted or incommensurate stack, on which the spacing and binding depend. The sheets' mixing of states and screening of each other are left out, as are excitons, and an alloy is one ordered cell. All is in VASP, without spin polarisation.", "check_against_measurements": {"summary": "Five measured barriers for electrons, all between dichalcogenides of Mo, W or Pt, were missed by 0.07 eV on average, and the difference between two that share a sheet by 0.13 eV, against 0.29 for predicting no change. Three are differences of excitons' energies that neglect their binding, so are probably too small (Baranowski 2017, Catanzaro 2023, Zhao 2024), one is converted from a valence offset (Li 2021, with Goryca 2019's gaps), and the only one from tunnelling spectra was missed by 0.26 eV (Zhang 2025). No polar sheet, no sheet of Zr, Hf or Pd, and no gap or binding energy was checked.", "properties": {"barrier for electrons": {"bar": "missed, with only five measured junctions and four independent changes, where it asks for six of each (their error in a change was 0.13 eV, against 0.29 for predicting none)", "least_change_taken_as_resolved": "0.3 eV"}}, "failed": {"barrier for holes": "an error in a change of 1.12 eV, against a bar of 0.35 and 1.07 for predicting no change, mostly through three doubtful measurements among nine"}}, "caution": "Some of these results are doubtful; see the notes after them.", "first": {"name": "MoTeS", "formula": "MoTeS", "structure_type": "trigonal prisms, like MoS₂", "edges_against_the_facing_vacuum_eV": {"r2SCAN": {"valence": -6.036, "conduction": -4.918}, "HSE06": {"valence": -6.316, "conduction": -4.807}, "HSE06_with_spin_orbit_shift": {"valence": -6.302, "conduction": -4.812}}, "edges_in_this_cell's_zone": ["0.06 Å⁻¹ from Γ", "K"], "gap_eV": 1.49, "least_direct_gap_eV": 1.747, "vacuum_rise_from_far_to_facing_side_eV": 1.564, "before_relaxing": {"symbols": ["S", "Mo", "Te"], "cell": [[3.1571, 0.0, 0.0], [-1.57855, 2.734129, 0.0], [0.0, 0.0, 17.622371]], "positions": [[-0.0, 1.822753, 7.0], [0.0, 0.0, 8.576602], [-0.0, 1.822753, 10.622371]]}, "relaxed": {"symbols": ["S", "Mo", "Te"], "cell": [[3.353592, 0.0, 0.0], [-1.676796, 2.904296, 0.0], [0.0, 0.0, 17.358721]], "positions": [[-0.0, 1.936197, 7.0], [-0.0, 0.0, 8.468787], [-0.0, 1.936197, 10.358721]]}}, "second": {"name": "WSTe", "formula": "WTeS", "structure_type": "trigonal prisms, like MoS₂", "edges_against_the_facing_vacuum_eV": {"r2SCAN": {"valence": -4.419, "conduction": -3.064}, "HSE06": {"valence": -4.64, "conduction": -2.903}, "HSE06_with_spin_orbit_shift": {"valence": -4.597, "conduction": -2.948}}, "edges_in_this_cell's_zone": ["0.06 Å⁻¹ from Γ", "K"], "gap_eV": 1.649, "least_direct_gap_eV": 1.746, "vacuum_rise_from_far_to_facing_side_eV": -1.481, "before_relaxing": {"symbols": ["S", "W", "Te"], "cell": [[3.1702, 0.0, 0.0], [-1.5851, 2.745474, 0.0], [0.0, 0.0, 17.635568]], "positions": [[0.0, 1.830316, 7.0], [0.0, 0.0, 8.583144], [0.0, 1.830316, 10.635568]]}, "relaxed": {"symbols": ["S", "W", "Te"], "cell": [[3.349885, 0.0, 0.0], [-1.674943, 2.901086, 0.0], [0.0, 0.0, 17.371237]], "positions": [[-0.0, 1.934057, 7.0], [-0.0, 0.0, 8.476005], [-0.0, 1.934057, 10.371237]]}}, "alignment": "type II or III, which this method doesn't settle. In the free sheets the conduction edge of MoTeS is 0.21 eV below the valence edge of WSTe, and with the dipole it is 0.34 eV above", "barriers_from_first_into_second_eV": {"electron": 1.31, "hole": -1.151}, "stack": {"principal_strains": [[-0.0006, -0.0006], [0.0006, 0.0006]], "spacing_A": 3.603, "rigid_binding_meV_per_A2": 18.9, "rise_of_second_sheet_by_the_dipole_eV": -0.554, "before_relaxing": {"symbols": ["S", "Mo", "Te", "S", "Mo", "Te", "S", "Mo", "Te", "S", "Mo", "Te", "S", "Mo", "Te", "S", "Mo", "Te", "S", "Mo", "Te", "S", "W", "Te", "S", "W", "Te", "S", "W", "Te", "S", "W", "Te", "S", "W", "Te", "S", "W", "Te", "S", "W", "Te"], "cell": [[8.867868, 0.0, 0.0], [-4.433933, 7.6798, 0.0], [0.0, 0.0, 24.221958]], "positions": [[3.800515, 0.73141, 10.358721], [5.700772, 1.097114, 8.889934], [3.800515, 0.73141, 7.0], [3.167096, 4.022752, 10.358721], [5.067354, 4.388457, 8.889934], [3.167096, 4.022752, 7.0], [0.63342, 1.828524, 10.358721], [2.533677, 2.194228, 8.889934], [0.63342, 1.828524, 7.0], [2.533677, 7.314095, 10.358721], [0.0, 0.0, 8.889934], [2.533677, 7.314095, 7.0], [1e-06, 5.119866, 10.358721], [1.900258, 5.485571, 8.889934], [1e-06, 5.119866, 7.0], [6.334192, 2.925638, 10.358721], [-0.633419, 3.291343, 8.889934], [6.334192, 2.925638, 7.0], [-3.167095, 6.216981, 10.358721], [-1.266838, 6.582685, 8.889934], [-3.167095, 6.216981, 7.0], [5.377353, 0.90141, 17.221958], [6.644192, 2.364228, 15.745953], [5.377353, 0.90141, 13.850721], [2.843677, 3.095638, 17.221958], [4.110515, 4.558457, 15.745953], [2.843677, 3.095638, 13.850721], [-2.223676, 7.484095, 17.221958], [3.477096, 1.267114, 15.745953], [-2.223676, 7.484095, 13.850721], [0.31, 5.289867, 17.221958], [1.576839, 6.752685, 15.745953], [0.31, 5.289867, 13.850721], [-0.323419, 1.998524, 17.221958], [0.943419, 3.461343, 15.745953], [-0.323419, 1.998524, 13.850721], [3.477096, 6.386981, 17.221958], [0.31, 0.17, 15.745953], [3.477096, 6.386981, 13.850721], [6.010773, 4.192753, 17.221958], [-1.590257, 5.655571, 15.745953], [6.010773, 4.192753, 13.850721]]}, "relaxed": {"symbols": ["S", "Mo", "Te", "S", "Mo", "Te", "S", "Mo", "Te", "S", "Mo", "Te", "S", "Mo", "Te", "S", "Mo", "Te", "S", "Mo", "Te", "S", "W", "Te", "S", "W", "Te", "S", "W", "Te", "S", "W", "Te", "S", "W", "Te", "S", "W", "Te", "S", "W", "Te"], "cell": [[8.867868, 0.0, 0.0], [-4.433933, 7.6798, 0.0], [0.0, 0.0, 24.334866]], "positions": [[3.800099, 0.731908, 10.36262], [5.700342, 1.09692, 8.890786], [3.800364, 0.731407, 7.00063], [3.168111, 4.025468, 10.35882], [5.06803, 4.388396, 8.891632], [3.167025, 4.022816, 7.00049], [0.636646, 1.829022, 10.358452], [2.533968, 2.194832, 8.891311], [0.6334, 1.828588, 7.000544], [2.530881, 7.315634, 10.361103], [-0.000125, -0.000206, 8.892574], [2.533731, 7.314051, 7.00065], [-0.001652, 5.118998, 10.35531], [1.900015, 5.485727, 8.891592], [8.7e-05, 5.119868, 7.0], [6.335084, 2.923074, 10.361671], [-0.633286, 3.290984, 8.891351], [6.334298, 2.925732, 7.000584], [-3.167233, 6.215377, 10.361875], [-1.267182, 6.58293, 8.891779], [-3.167139, 6.216991, 7.000749], [5.377621, 0.901093, 17.333981], [6.64376, 2.365103, 15.860105], [5.378165, 0.902112, 13.960678], [2.843373, 3.095721, 17.334167], [4.110319, 4.558073, 15.859859], [2.842911, 3.092494, 13.963691], [-2.223891, 7.484004, 17.334264], [3.477197, 1.26643, 15.860532], [-2.222884, 7.484976, 13.961804], [0.310176, 5.290072, 17.334866], [1.577686, 6.752828, 15.860571], [0.311632, 5.290829, 13.967656], [-0.323382, 1.998576, 17.334531], [0.943124, 3.46105, 15.861422], [-0.326663, 1.999469, 13.963983], [3.477271, 6.386596, 17.334691], [0.31009, 0.169989, 15.860001], [3.478276, 6.385439, 13.962241], [6.010778, 4.192515, 17.3345], [-1.590548, 5.655826, 15.860781], [6.010354, 4.194151, 13.962213]]}}, "notes_on_the_results": {"warnings": ["Whatever its alignment is said to be, the junction has next to no gap, by HSE06's or r²SCAN's edges or at the k-points of the strained stack. Electrons can then cross between the sheets, which the stack's coarse k-mesh counts badly, so the dipole, the barriers and the type of alignment are unreliable."]}, "run_times": ["r²SCAN+rVV10 relaxation of a free sheet in VASP, on 10×10 k-points, 2 runs (3 atoms): 247 to 472 s each on 16 vCPUs (Intel Xeon).", "r²SCAN and HSE06 bands of a free sheet in VASP, on 18×18 k-points, 2 runs (3 atoms): 262 to 421 s each on 16 vCPUs (AMD EPYC, Intel Xeon).", "r²SCAN bands of a free sheet with spin–orbit coupling in VASP, on 36×36 k-points, 2 runs (3 atoms): 406 to 470 s each on 16 vCPUs (Intel Xeon).", "r²SCAN+rVV10 search for the stack's spacing in VASP, on 3×3 k-points (42 atoms): 1,707 s on 16 vCPUs (AMD EPYC).", "r²SCAN+rVV10 relaxation of the stack in VASP, on 3×3 k-points (42 atoms): 840 s on 16 vCPUs (AMD EPYC).", "r²SCAN+rVV10 energy and dipole of the stack in VASP, on 3×3 k-points (42 atoms): 898 s on 16 vCPUs (AMD EPYC).", "r²SCAN+rVV10 energy and dipole of the stack's lower sheet in VASP, on 3×3 k-points (21 atoms): 572 s on 16 vCPUs (AMD EPYC).", "r²SCAN+rVV10 energy and dipole of the stack's upper sheet in VASP, on 3×3 k-points (21 atoms): 555 s on 16 vCPUs (Intel Xeon)."]}